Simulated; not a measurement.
{"formula": "BaCa2CoF8", "space_group": "P2/m", "property": "electric field gradients and quadrupole couplings", "method": {"name": "r²SCAN+U (U = 2.3 eV on Co)", "program": "dft", "known_error": "In our tests on 74 crystals, none a known magnet or with a U, 83 quadrupole couplings lay typically 10% from the measured ones, but small ones can be far off, and in four salts with nearly degenerate d orbitals Fe's Mössbauer splittings were mostly 1.6 to 3 times too large."}, "notes": ["The gradients are for atoms at rest. Vzz is the tensor's principal value of largest size. A coupling is the size of eQVzz/h, for the isotope's tabulated quadrupole moment Q (Stone, IAEA, INDC(NDS)-0833, 2021). A site's number counts its element's sites in the structure's order.", "The gradients are those of the magnetic state, whose order, uneven filling of the orbitals or slight distortion can give a site a gradient or an asymmetry that the structure's symmetry forbids. Where it makes a site's atoms differ, the largest is given. An NQR line leaves out the hyperfine field of that order, which would split it.", "The remaining notes are on the crystal's structure and ground state.", "In our tests on five chlorides and bromides, the gap in r²SCAN with a U was up to 1.5 eV too narrow. We have tested no fluoride, whose gap may be several eV too narrow.", "r²SCAN+U can choose the wrong magnetic order, or give one to a crystal that really has none."], "caution": "Some of these results are doubtful; see the notes after them.", "values": {"sites": {"Ba": {"Vzz_1e21_V_per_m2": -2.03, "asymmetry": 0.68, "isotope": "137Ba", "quadrupole_coupling_size_MHz": 11.6, "highest_NQR_line_MHz": 6.22}, "Ca": {"Vzz_1e21_V_per_m2": 1.35, "asymmetry": 0.8, "isotope": "43Ca", "quadrupole_coupling_size_MHz": 1.33, "highest_NQR_line_MHz": 0.266}, "Co": {"Vzz_1e21_V_per_m2": 6.15, "asymmetry": 0.11, "Vzz_axis": "at 61° to its shortest bond (to F)", "isotope": "59Co", "quadrupole_coupling_size_MHz": 62.4, "highest_NQR_line_MHz": 13.4}, "F1": {"Vzz_1e21_V_per_m2": 2.46, "asymmetry": 0.54}, "F2": {"Vzz_1e21_V_per_m2": 4.48, "asymmetry": 0.12}, "F3": {"Vzz_1e21_V_per_m2": 4.15, "asymmetry": 0.6}}}, "structure": {"cell": {"a": 4.071, "b": 7.652, "c": 5.507, "beta": 94.52}, "sites": [["Ba", "1a", 0, 0, 0], ["Ca", "2l", 0.5, 0.2705, 0.5], ["Co", "1b", 0, 0.5, 0], ["F", "2m", 0.4787, 0, 0.7197], ["F", "2n", 0.4419, 0.5, 0.2317], ["F", "4o", 0.0334, 0.2876, 0.747]], "relaxed_in": "r²SCAN+U (U = 2.3 eV on Co)", "starting_structure": "a calculated one from the Alexandria database"}, "ground_state": {"method": "r²SCAN+U", "program": "dft", "energy_above_hull_meV_per_atom": 102, "magnetic_order": "antiferromagnetic"}, "notes_on_the_results": {"notes": ["By Löwdin's projections, Co's d orbitals hold 7.16 electrons, and dxy + dx²−y² − (dxz + dyz)/2 − dz² is +0.09, with z along the axis of Vzz. These counts move charge from anions to cations, so they compare only between sites with like neighbours, and to about 0.03 electron. A positive imbalance makes Vzz more positive, but uneven p orbitals, which aren't counted, often outweigh it.", "Where the asymmetry is near 1, Vzz's sign and axis say little.", "The remaining notes are on the crystal's structure and ground state.", "The crystal's relaxation moved far from the starting structure.", "The crystal's relaxation began in space group P-1 with 12 atoms in the primitive cell, and ended within 0.03 Å of the higher symmetry of space group P2/m.", "The electrons with a U may settle in several states, and this is the lowest that a search found in this cell."]}, "run_times": {"this_property": ["r²SCAN+U single point with electric field gradients (24 atoms, 120 k-points, spin-polarised): 42 s on 16 vCPUs (Intel Xeon).", "r²SCAN+U single point (24 atoms, 120 k-points, spin-polarised): 24 s on 16 vCPUs (AMD EPYC).", "Together these used 18 vCPU-minutes."]}}